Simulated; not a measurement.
{"formula": "Na2Pd(OH)6", "space_group": "P-3", "property": "Bader charges", "method": {"name": "r²SCAN+rVV10, with Bader's analysis of the density", "program": "our DFT code", "known_error": "In our tests on over 100 crystals, our DFT code's and VASP's mean charges of an element differed by 0.01 e in the median, and by about 0.3 e at most, in perchlorates, where our DFT code's match a calculation with all the electrons."}, "notes": ["A Bader charge is not an oxidation state: in a salt it's usually smaller, and in an alloy it also counts how the atoms share the space.", "Our own script averages the atoms' charges, and gives any maximum of the density on a bond between two like atoms of a non-metal or metalloid to those atoms.", "The remaining notes are on the crystal's structure and ground state.", "In our tests on compounds of Rh, Ir, Pd, Pt or Au with oxygen or a halogen, the gap in r²SCAN+rVV10 was typically 30 to 50% narrower than HSE06's, which may itself be too wide."], "structure": {"cell": {"a": 5.73, "c": 4.56}, "sites": [["Na", "2d", "1/3", "2/3", 0.0586], ["Pd", "1a", 0, 0, 0], ["O", "6g", 0.0236, 0.3014, 0.7544], ["H", "6g", 0.1522, 0.3289, 0.5991]], "relaxed_in": "r²SCAN+rVV10", "starting_structure": "a calculated one, made by putting other elements into a structure from the Materials Project or the Crystallography Open Database and relaxing it with the learned potential PET-OMat"}, "values": {"mean_charges_e": {"Na": 0.89, "Pd": 1.53, "O": -1.14, "H": 0.59}, "mean_basin_volumes_Å3": {"Na": 8.0, "Pd": 11.0, "O": 15.1, "H": 2.0}}, "ground_state": {"method": "r²SCAN+rVV10", "program": "our DFT code", "energy_above_hull_meV_per_atom": 0, "magnetic_order": "none"}, "run_times": {"this_property": ["Our DFT code, r²SCAN+rVV10 single point with Bader charges (15 atoms, 324 k-points): 5 s on 16 vCPUs (AMD EPYC)."]}}